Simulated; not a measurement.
{"material": "amorphous Ge₂₇Ga₁₄Si₁₃Te₄₆", "nominal_atomic_percent": {"Ga": 14.0, "Ge": 27.0, "Si": 13.0, "Te": 46.0}, "how_its_cells_were_made": "A learned potential (a NEP) cooled 6 melts of about 100 atoms (starting temperature 1200 K) at 0.7 K/ps, under 0.3 GPa, and another, PET-MAD, annealed them. VASP, in r²SCAN+rVV10 without spin, then relaxed each glass's atoms and volume at 0 K. The melts were cooled under a load, which was chosen to bring six trial glasses near their measured densities. So fast a quench leaves more disorder than a real glass has, and the composition may really crystallise or unmix.", "cell": "Number 1 of 6. One cell's values scatter about the glass's.", "atoms_in_the_cell": {"Ga": 14, "Ge": 27, "Si": 13, "Te": 46}, "structure": {"method": "A learned potential's quench, last relaxed in r²SCAN+rVV10 by our DFT code.", "cubic_cell_side_angstrom": 14.513, "positions_angstrom": {"Ga": [[9.46, 3.39, 8.24], [0.31, 2.27, 2.87], [2.19, 3.57, 12.05], [7.07, 2.18, 3.31], [0.61, 0.15, 13.58], [1.06, 7.85, 3.83], [12.17, 10.84, 1.78], [3.91, 1.1, 4.38], [2.49, 11.2, 5.23], [8.21, 1.48, 11.65], [3.84, 1.58, 1.03], [11.43, 10.51, 10.71], [7.88, 7.51, 7.96], [4.85, 6.88, 8.75]], "Ge": [[0.76, 10.84, 11.42], [13.49, 7.11, 2.59], [13.98, 9.77, 7.01], [10.86, 9.83, 3.57], [12.62, 5.1, 1.26], [1.44, 10.2, 0.96], [8.06, 0.43, 7.09], [6.37, 13.1, 5.55], [3.94, 11.99, 12.29], [10.36, 0.23, 11.65], [9.15, 0.84, 3.34], [7.88, 11.39, 2.09], [11.58, 12.09, 8.81], [7.29, 7.59, 4.1], [0.63, 14.32, 2.83], [8.42, 12.99, 4.01], [5.08, 8.24, 1.75], [11.39, 2.07, 3.18], [5.48, 5.19, 5.15], [7.69, 6.11, 5.98], [5.74, 6.05, 2.82], [3.79, 5.92, 6.73], [11.22, 12.45, 12.33], [0.19, 6.49, 12.53], [8.68, 9.13, 2.78], [12.99, 13.14, 2.32], [10.36, 11.76, 4.97]], "Si": [[13.26, 1.59, 14.07], [14.13, 3.32, 0.8], [8.9, 9.39, 13.58], [9.94, 11.27, 7.27], [12.0, 0.63, 1.31], [11.07, 3.96, 11.84], [6.59, 9.81, 13.38], [1.41, 5.45, 8.92], [4.5, 1.8, 13.19], [1.88, 7.27, 6.03], [12.13, 1.83, 12.02], [5.25, 8.48, 5.19], [11.35, 14.37, 9.49]], "Te": [[4.75, 3.98, 11.96], [14.3, 6.34, 7.2], [2.4, 12.16, 9.98], [2.77, 3.7, 7.77], [0.03, 4.36, 10.75], [10.35, 4.23, 2.07], [2.5, 9.66, 12.96], [5.8, 2.56, 5.65], [13.56, 0.97, 10.06], [9.96, 11.52, 0.09], [9.55, 8.82, 11.23], [13.24, 2.87, 4.86], [4.94, 10.9, 4.29], [12.31, 13.47, 4.82], [7.01, 6.09, 9.95], [8.79, 3.76, 12.81], [13.79, 12.38, 13.11], [6.0, 10.73, 11.15], [2.31, 13.77, 0.88], [13.65, 9.07, 10.47], [7.69, 12.33, 7.93], [6.36, 0.15, 12.91], [2.42, 0.95, 11.81], [5.38, 7.62, 13.67], [12.06, 5.97, 13.27], [14.01, 12.3, 7.96], [0.2, 10.37, 4.18], [9.56, 0.46, 0.73], [5.79, 11.52, 0.57], [11.08, 4.97, 9.52], [6.59, 3.97, 1.48], [1.55, 4.67, 14.37], [2.81, 3.1, 3.01], [10.19, 8.78, 7.62], [9.48, 4.27, 5.79], [1.93, 13.93, 5.21], [13.49, 8.93, 0.54], [9.3, 7.58, 0.74], [5.81, 9.16, 7.65], [7.32, 2.12, 9.18], [2.44, 7.77, 1.63], [11.71, 7.56, 4.46], [5.51, 0.08, 2.52], [2.19, 9.52, 7.34], [2.72, 7.11, 10.31], [10.7, 1.09, 7.39]]}}, "density": {"method": "The volume that VASP's r²SCAN+rVV10 gave after the learned potential's quench.", "known_error": "It was about 4% under the measured density in 32 chalcogenide glasses and films.", "g_per_cm3": 4.98}, "thermal_conductivity": {"method": "Calculated by the harmonic theory of Allen and Feldman, in r²SCAN+rVV10 without spin, by our plane-wave PAW DFT code. That relaxed the cell's atoms again at its volume, to 0.003 eV/Å, and found its force constants by perturbation theory, at 420 eV and Γ. They were interpolated to 4×4×4 wavevectors. The long-ranged forces of the Born charges are left out in this cell, where the filled and empty levels at that k-point, which may be a defect's, lie within 0.5 eV, and the levels there are smeared by 0.05 eV. A mode's diffusivity sums its couplings to the others by the heat flux, and we gave that sum's delta function a Gaussian's standard deviation of 0.4 meV, which is four spacings of the lower half of the modes. The modes have Bose–Einstein statistics, and the structure is frozen at every temperature. Anharmonicity, the long free paths of sound waves, any electrons' heat and a film's interfaces are left out.", "known_error": "It usually reads low, and it failed its check on changes. For about 35 chalcogenide glasses and films at room temperature, it gave a median of about 0.75 of the measured value, and 0.6 to 1.15 for eight in ten. Most bulk selenides read about 0.7, as did Ge₂Sb₂Te₅, the best-measured film, while one laboratory's films and two Te-rich glasses mostly read high. It followed the changes among bulk Ge–Ga–Se glasses, but among like tellurides it did worse than assuming none. Other temperatures are unchecked, and many such glasses soften or crystallise below 600 K.", "at_300_k_w_per_m_k": 0.149, "along_x_y_and_z_at_300_k_w_per_m_k": [0.161, 0.14, 0.145], "by_temperature_w_per_m_k": {"100 K": 0.135, "150 K": 0.143, "200 K": 0.146, "250 K": 0.148, "300 K": 0.149, "400 K": 0.149, "500 K": 0.15, "600 K": 0.15}}, "run_times": ["r²SCAN+rVV10 relaxation, perturbation theory and Allen–Feldman sums in our DFT code (100 atoms): 2,877 s on 16 vCPUs (AMD EPYC)."]}